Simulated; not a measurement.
{"formula": "Ti4W2Ge3C3", "space_group": "C2/c", "property": "plasma frequency and Fermi velocity", "method": {"name": "r²SCAN", "program": "The DFT code and BoltzTraP2 26.3.1", "known_error": "In our tests on 28 metals, its plasma frequencies missed the measured ones by 13% in the median and were mostly too high, most of all in the magnets Fe and FeSn, at 1.7 and 2.6 times the measured."}, "notes": ["BoltzTraP2 interpolated the bands from 3877 irreducible k-points. The sums over the Fermi surface are at 300 K, without spin–orbit coupling. The plasma frequency is Drude's, unscreened. All electrons are taken to have one mean free path λ, which isn't calculated. Correlations that make electrons heavier are left out."], "values": {"plasma_frequency_eV": 3.67, "rms_fermi_velocity_1e5_m_per_s": 3.75, "resistivity_times_mean_free_path_1e-16_ohm_m2": 15.1, "lowest_plasma_frequency_eV": 2.3, "highest_plasma_frequency_eV": 4.37, "resistivity_times_mean_free_path_along_best_axis_1e-16_ohm_m2": 10.6, "resistivity_times_mean_free_path_along_worst_axis_1e-16_ohm_m2": 34.4}, "structure": {"cell": {"a": 9.298, "b": 5.392, "c": 13.013, "beta": 103.82}, "sites": [["Ti", "8f", 0.1139, 0.0804, 0.093], ["Ti", "8f", 0.2176, 0.0852, 0.4071], ["W", "8f", 0.0574, 0.414, 0.9147], ["Ge", "4e", 0, 0.9022, 0.25], ["Ge", "8f", 0.1603, 0.4243, 0.2499], ["C", "4c", 0.25, 0.25, 0], ["C", "8f", 0.0848, 0.2456, 0.5]], "relaxed_in": "r²SCAN", "starting_structure": "a calculated one from the Open Quantum Materials Database"}, "ground_state": {"method": "r²SCAN", "program": "dft", "energy_above_hull_meV_per_atom": 35, "magnetic_order": "none"}, "notes_on_the_results": {"notes": ["The plasma frequency is 4.37 eV at 3° from a, 4.01 along b and 2.30 at 3° from the normal to the ab plane, with a root mean square of 3.67. On their own k-mesh, these sums have 0.49 states per eV and atom at the Fermi level.", "The resistivity times λ is 10.6 × 10⁻¹⁶ Ω m² at 4° from a, 13.2 along b and 34.4 at 4° from the normal to the ab plane, with a harmonic mean of 15.1."]}, "run_times": {"this_property": ["r²SCAN single point with band energies, 14 runs (24 atoms, 144 k-points): from 27 s (bands at 70 k-points) to 2.1 min (bands at 524 k-points) on 16 vCPUs, summing to 18 min.", "BoltzTraP2, band interpolation and Boltzmann transport, 4 runs (24 atoms): from 6 s (11 bands, 70 irreducible k-points) to 17 s (12 bands, 1,357 irreducible k-points) on 4 vCPUs (AMD EPYC), summing to 39 s.", "BoltzTraP2, band interpolation and Boltzmann transport (24 atoms, 12 bands, 3,877 irreducible k-points): 35 s on 32 vCPUs (AMD EPYC).", "Together these used 5.1 vCPU-hours."]}}